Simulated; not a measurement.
{"formula": "Zr3Pt3As4", "space_group": "I-43d", "property": "spin–orbit splittings at the band edges", "method": {"name": "r²SCAN with spin–orbit coupling", "program": "dft", "known_error": "In our tests on 11 semiconductors with no atom heavier than tellurium, r²SCAN's split-off energies were typically 5% under the measured ones (in Carrier and Wei, arXiv:cond-mat/0403409), while its gaps are usually too narrow, and its spin splittings have had only one test against measurement (Sakano et al., arXiv:1205.3005)."}, "notes": ["The bands, and so the gap, were made self-consistent with spin–orbit coupling, with no atom moved.", "Coordinates of k are in the reciprocal axes of the conventional cell.", "The remaining notes are on the crystal's structure and ground state.", "The gap in r²SCAN is typically 20 to 30% too narrow, by our tests."], "structure": {"cell": {"a": 9.054}, "sites": [["Zr", "12a", 0.375, 0, 0.25], ["Pt", "12b", 0.875, 0, 0.25], ["As", "16c", 0.0898, 0.0898, 0.0898]], "relaxed_in": "r²SCAN", "starting_structure": "a calculated one from the Open Quantum Materials Database"}, "values": {"r²SCAN_gap_without_the_coupling_eV": 1.3, "r²SCAN_gap_with_the_coupling_eV": 1.24, "valence_top_at": "near k = (0.75, 0.25, 0.25)", "conduction_bottom_at": "near k = (0.54, 0.01, 0.01)", "valence_spin_splitting_meV": 72, "conduction_spin_splitting_meV": 2}, "ground_state": {"method": "r²SCAN", "program": "dft", "energy_above_hull_meV_per_atom": 85, "magnetic_order": "none"}, "notes_on_the_results": {"notes": ["Without the coupling, neither edge is a threefold level that lies clear of the other bands, so no split-off energy is given.", "Spins at the valence edge: the band's two branches lie 72 meV apart. The edge is a valley away from the k-points at which time reversal makes them meet, so it has no linear coefficient. Of such points the band comes nearest to the edge at N, 102 meV lower, near which its branches part by 2αk, with α of 0.76 eV Å along [1 1 0], 0.34 along [0 0 1], and next to nothing at right angles to both.", "Spins at the conduction edge: the band's two branches lie 2.3 meV apart. The edge is a valley away from the k-points at which time reversal makes them meet, so it has no linear coefficient."]}, "run_times": {"this_property": ["r²SCAN+SOC single point with band energies (20 atoms, 3×3×3 k-mesh, with a search for the band edges over many further k-points): 2.5 min on 16 vCPUs (Intel Xeon)."]}}